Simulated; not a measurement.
{"formula": "BaSr2PbCl8", "space_group": "Pmmm", "property": "effective masses", "method": {"name": "r²SCAN+rVV10 without spin–orbit coupling or phonons, as the bare bands' conductivity masses, averaged over each edge's carriers at 300 K", "program": "The DFT code and BoltzTraP2 26.3.1", "known_error": "Without spin–orbit coupling, masses in compounds of Tl, Pb, Bi, Po or At can be far off, and in our tests on two lead chalcogenides were about four times the measured ones or more."}, "notes": ["A carrier's mass is the harmonic mean over directions.", "The distance to the next band is the least at one k-point, among the states within 0.1 eV of the edge.", "Spin–orbit coupling on its heavy atoms can change the masses markedly.", "Values are capped at 50 mₑ. A heavier mass is only rough, and the interpolation's noise can make it far too light.", "Coordinates of k are in the reciprocal axes of the conventional cell.", "The remaining notes are on the crystal's structure and ground state.", "Without spin–orbit coupling, the gap in r²SCAN+rVV10 of a halide of Tl or Pb is typically about 10% too narrow.", "With spin–orbit coupling a gap in r²SCAN+rVV10 is usually too narrow, so it needn't be nearer the real one than the gap without."], "values": {"electron_mass_mₑ": 1.3, "electron_masses_by_direction_mₑ": {"along a": 0.71, "along b": 1.2, "along c": "over 50"}, "electron_density_of_states_mass_mₑ": 2.3, "effective_density_of_conduction_states_at_300_K_per_cm3": 8.8e+19, "conduction_bottom_at": "zone-boundary point k = (0, 0.5, 0)", "distance_to_the_next_conduction_band_eV": 0.22, "hole_mass_mₑ": 2.4, "hole_masses_by_direction_mₑ": {"along b": 1.2, "along a": 3.9, "along c": 4.8}, "hole_density_of_states_mass_mₑ": 3.9, "effective_density_of_valence_states_at_300_K_per_cm3": 2e+20, "valence_top_at": "zone-boundary point k = (0, 0.5, 0.5)", "distance_to_the_next_valence_band_eV": 0.16}, "structure": {"cell": {"a": 4.99, "b": 7.051, "c": 9.909}, "sites": [["Ba", "1a", 0, 0, 0], ["Sr", "2t", 0.5, 0.5, 0.255], ["Pb", "1c", 0, 0, 0.5], ["Cl", "2o", 0.5, 0.262, 0], ["Cl", "2p", 0.5, 0.2476, 0.5], ["Cl", "4u", 0, 0.2562, 0.2579]], "relaxed_in": "r²SCAN+rVV10", "starting_structure": "a calculated one from the Alexandria database"}, "ground_state": {"method": "r²SCAN+rVV10", "program": "dft", "energy_above_hull_meV_per_atom": 23, "magnetic_order": "none"}, "notes_on_the_results": {"notes": ["The conduction band comes within 0.02 eV of its bottom at the zone-boundary point k = (0, 0.5, 0.5) too.", "Electrons, whose edge lies at the zone-boundary point k = (0, 0.5, 0): 0.71 mₑ along a, 1.16 along b and 54 along c, with a harmonic mean of 1.31. Their band comes within 0.02 eV of that edge at the zone-boundary point k = (0, 0.5, 0.5), where the gap counts as direct. Their density-of-states mass, with all bands and valleys, is 2.31 mₑ. At the edge's own wavevector, the next band lies 0.70 eV higher. Among the states within 0.1 eV of the edge, that vertical distance falls to about 0.22 eV."]}, "run_times": {"this_property": ["r²SCAN+rVV10 single point with band energies, 5 runs (12 atoms, 36 k-points): from 7 s (bands at 36 k-points) to 30 s (bands at 320 k-points) on 16 vCPUs, summing to 88 s.", "BoltzTraP2, band interpolation and Boltzmann transport (12 atoms, 9 bands, 462 irreducible k-points): 6 s on 4 vCPUs (AMD EPYC).", "Together these used 24 vCPU-minutes."]}}